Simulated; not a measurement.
{"material": "amorphous Hf₅₅Al₄₅ oxide", "nominal_atomic_percent": {"Al": 16.22, "Hf": 19.82, "O": 63.96}, "how_its_cells_were_made": "The learned potential PET-MAD-S 1.6 cooled 6 melts of about 99 atoms (starting temperature 3800 to 4300 K) at 84 to 95 K/ps, with its pressure corrected to DFT's, to 45% of their starting temperature, and then to 300 K in a few ps. VASP, in r²SCAN+rVV10 without spin, then relaxed each glass's atoms and volume at 0 K. Springs kept the hot anions from pairing. So fast a quench leaves more disorder than a real glass has, and the composition may really crystallise or unmix.", "cells": 6, "density": {"method": "The volume that VASP's r²SCAN+rVV10 gave after the learned potential's quench.", "known_error": "It was 4% from the measured density (root mean square) in 45 oxide glasses and dense films.", "g_per_cm3": 7.24}, "thermal_conductivity": {"method": "Calculated by the harmonic theory of Allen and Feldman, in r²SCAN+rVV10 without spin, by our plane-wave PAW DFT code. That relaxed each cell's atoms again at its volume, to 0.003 eV/Å, and found its force constants by perturbation theory, at 500 eV and Γ. They were interpolated to 4×4×4 wavevectors, with the long-ranged forces of the Born charges. A mode's diffusivity sums its couplings to the others by the heat flux, and we gave that sum's delta function a Gaussian's standard deviation of 1.3 to 1.4 meV, which is four spacings of the lower half of the modes. The modes have Bose–Einstein statistics, and the structure is frozen at every temperature. Anharmonicity, the long free paths of sound waves, any electrons' heat and a film's interfaces are left out.", "known_error": "It usually reads low, and it failed its check on films. For about 55 bulk oxide glasses at room temperature, it gave a median 0.8 of the measured value, and 0.65 to 1.1 for eight in ten. About a quarter of those were measured as diffusivities, which we multiplied by our own heat capacities. For 19 oxide and nitride films the median was 0.8 too, but that range was 0.5 to 1.6, and it predicted the changes between one laboratory's films no better than assuming none. In–Zn and In–Ga–Zn oxides read 0.45 to 0.75, and no oxide of Hf or Zr could be checked. Other temperatures are nearly unchecked, and the cold values can be much lower still, as Si₃N₄'s was at 100 K.", "numerical_tests": "In tests on three to fourteen oxide cells each, other k-points, a higher cutoff or HSE06 moved the value at 300 K by under 2%. Twice the atoms moved Al₂O₃'s by 2%, and SiO₂'s by −1 ± 8%. VASP's force constants, with our own sum, agreed within 3% in two cells.", "at_300_k_w_per_m_k": 0.897, "its_standard_error_over_the_cells": 0.02, "by_cell_at_300_k_w_per_m_k": {"1": 0.988, "2": 0.885, "3": 0.84, "4": 0.911, "5": 0.9, "6": 0.855}, "thermal_diffusivity_at_300_k_mm2_per_s": 0.35, "by_temperature_w_per_m_k": {"100 K": 0.378, "150 K": 0.559, "200 K": 0.705, "250 K": 0.815, "300 K": 0.897, "400 K": 1.0, "500 K": 1.06, "600 K": 1.1}}, "minimum_thermal_conductivity": {"method": "Cahill and Pohl's formula, for comparison, with the speeds of sound from Voigt's averages of VASP's r²SCAN+rVV10 elastic constants. For those a learned potential proposed how the ions follow a strain.", "known_error": "For about 75 oxides and nitrides, the value at 300 K was a median 1.0 times the measured one, and 0.7 to 1.6 for eight in ten. Such cells' Young's moduli average about a fifth under the measured ones, so the speeds are probably a tenth low.", "longitudinal_and_transverse_speeds_km_per_s": [5.62, 2.92], "at_300_k_w_per_m_k": 1.1, "at_high_temperature_w_per_m_k": 1.3}, "thermodynamics": {"method": "Our harmonic sums over the same r²SCAN+rVV10 modes of our DFT code, at constant volume.", "known_error": "They weren't checked against measurements. They leave out anharmonicity, expansion, the glass transition and the configurational entropy.", "heat_capacity_j_per_g_k": {"100 K": 0.13, "150 K": 0.204, "200 K": 0.267, "250 K": 0.317, "300 K": 0.354, "400 K": 0.404, "500 K": 0.433, "600 K": 0.451}, "vibrational_entropy_at_300_k_j_per_k_and_mole_of_atoms": 17.3, "zero_point_energy_mev_per_atom": 77.1}, "vibrations": {"method": "Our sums over the same harmonic r²SCAN+rVV10 modes and Allen–Feldman diffusivities of our DFT code, with the cells pooled. A participation ratio is 1 where all atoms share a mode's energy equally.", "known_error": "They weren't checked against measurements. In four cells of various glasses, VASP's wavenumbers agreed within about 5 cm⁻¹ (root mean square). So small a cell describes the lowest band poorly, and overstates a localised mode's participation ratio.", "columns": ["per cent of the modes", "their mean diffusivity in mm²/s", "per cent of the conductivity at 300 K", "their mean participation ratio at Γ", "per cent of the infrared intensity at Γ, by the Born charges of every cell"], "by_wavenumber_per_cm": {"0 to 50": [1.2, 0.921, 4.5, 0.11, 0.1], "50 to 100": [6.1, 0.476, 11.5, 0.17, 0.7], "100 to 150": [7.7, 0.375, 11.3, 0.21, 1.2], "150 to 200": [7.2, 0.339, 9.2, 0.31, 2.9], "200 to 250": [7.3, 0.326, 8.7, 0.4, 5.5], "250 to 300": [7.0, 0.35, 8.5, 0.41, 6.9], "300 to 350": [6.9, 0.355, 8.1, 0.41, 8.6], "350 to 400": [7.0, 0.341, 7.4, 0.39, 9.0], "400 to 450": [6.9, 0.337, 6.7, 0.39, 9.1], "450 to 500": [6.9, 0.328, 6.0, 0.38, 10.8], "500 to 550": [6.6, 0.3, 4.8, 0.37, 9.7], "550 to 600": [5.7, 0.288, 3.7, 0.33, 9.3], "600 to 650": [4.8, 0.284, 2.7, 0.3, 7.1], "650 to 700": [4.6, 0.271, 2.2, 0.3, 5.7], "700 to 750": [4.2, 0.275, 1.8, 0.28, 4.0], "750 to 800": [3.7, 0.261, 1.4, 0.24, 3.4], "800 to 850": [3.3, 0.224, 0.9, 0.16, 3.0], "850 to 900": [2.1, 0.161, 0.4, 0.09, 2.3], "900 to 950": [0.6, 0.137, 0.1, 0.03, 0.6], "950 to 1000": [0.1, 0.069, 0.0, 0.02, 0.3]}}, "dielectric_response": {"method": "Perturbation theory in r²SCAN+rVV10 by our DFT code, on a shifted 2×2×2 mesh, with the ions' part from the harmonic modes at Γ. One soft mode can dominate that part in a cell, so these are medians over every cell.", "known_error": "These weren't themselves checked against measurements. In 356 oxide cells both constants were a median 2% above those of a method in VASP, whose static constant erred by about 25% against measured oxides. That one was 1.6 to 1.8 times too high for five of nine films with much La or Zr, and only 0.4 to 0.6 of the four highest measured constants, those of Nb₂O₅, SrTa₂O₆, LaLuO₃ and a bismuth borate.", "electronic_dielectric_constant": 3.82, "static_dielectric_constant": 15.5, "mean_born_charges_e": {"Al": 2.99, "Hf": 4.84, "O": -2.25}}, "run_times": ["r²SCAN+rVV10 relaxation, perturbation theory with a field and Allen–Feldman sums in our DFT code, 6 runs (97 to 100 atoms): 562 to 657 s each on 16 vCPUs (AMD EPYC)."]}